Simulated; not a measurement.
{"formula": "Fe2RhSi", "space_group": "P4mm", "property": "orbital make-up of the electronic states", "method": {"name": "r²SCAN, with Löwdin's projections of the states", "program": "our DFT code", "known_error": "In our tests on 61 crystals, our DFT code and VASP agreed within 0.05 eV on a centre and 1 point on a share nine times in ten, but another choice of orbitals often changes a share by 10 to 60% of itself, and typically moves a centre by 0.1 eV, or by 0.3 for an early metal's d and 0.7 for a metal's p."}, "notes": ["Our DFT code projects the states on free atoms' orbitals, made orthogonal by Löwdin's method, and our own script averages over energy, so counts and shares are approximate.", "A shell's centre is the mean energy of the middle 80% of its filled states, over all its element's atoms, and its marks are the means around their 10% and 90% points. Its count includes its share of the bonds, so a formally empty shell has one too.", "Energies are from the Fermi level, and states are counted down to −12 eV, or −17 for Si 3p. A shell may have gaps between its marks, so its centre is a mean and needn't be a level. Weight in a distant band can pull a mark far out, and the centre too.", "Densities of states are of both spins, and are converged to about 5%, except beside narrow peaks and in dips. Those at the Fermi level are averaged over about 0.1 eV, so beside a steep edge they take in its tail.", "The rest of the states lies in shells that aren't named, such as most elements' outer s, or in no orbital, as between the atoms. Most metals' empty p shells aren't projected on, so their neighbours' counts and shares take in part of that weight.", "The remaining notes are on the crystal's structure and ground state.", "r²SCAN puts the magnetic metals Cr, Fe and Co too low in energy beside many of their compounds, so one that has been made can seem unstable, most of all where that element is among its competing phases.", "r²SCAN can give a metal moments that are too large, or that the real one lacks, and can choose the wrong order."], "values": {"filled_shells": {"Fe 3d": {"electrons_per_atom": 6.8, "centre_eV": -2.8, "lower_mark_eV": -5.2, "upper_mark_eV": -0.9}, "Rh 4d": {"electrons_per_atom": 8.5, "centre_eV": -3.49, "lower_mark_eV": -6.1, "upper_mark_eV": -1.3}, "Si 3p": {"electrons_per_atom": 2.9, "centre_eV": -5.15, "lower_mark_eV": -8.6, "upper_mark_eV": -1.7}}, "states_at_the_fermi_level_per_eV_per_atom": 0.31, "mean_states_per_eV_per_atom_in_ranges_from_the_fermi_level": {"−1.5 to 0 eV": 0.79, "−0.3 to 0 eV": 0.27, "0 to 0.3 eV": 0.34, "0 to 1.5 eV": 0.65}, "shares_at_the_fermi_level_percent": {"Fe 3d": 44, "Rh 4d": 27, "Si 3p": 14, "the rest": 15}, "states_at_the_fermi_level_per_eV_per_atom_of_its_element": {"Fe 3d": 0.27, "Rh 4d": 0.33, "Si 3p": 0.17}}, "structure": {"cell": {"a": 2.895, "c": 5.718}, "sites": [["Fe", "1a", 0, 0, 0], ["Fe", "1b", 0.5, 0.5, 0.2296], ["Rh", "1a", 0, 0, 0.5218], ["Si", "1b", 0.5, 0.5, 0.7706]], "relaxed_in": "r²SCAN", "starting_structure": "a calculated one from the Alexandria database"}, "ground_state": {"method": "r²SCAN", "program": "our DFT code", "energy_above_hull_meV_per_atom": 92, "magnetic_order": "ferromagnetic"}, "notes_on_the_results": {"notes": ["Within 1.5 eV of the Fermi level the density of states, per eV and atom and averaged over about 0.1 eV, is highest (1.29) at −1.15 eV. Within 1.5 eV of the Fermi level it is lowest (0.27) at −0.15 eV.", "The remaining notes are on the crystal's structure and ground state.", "The crystal lies 92 meV per atom above another structure of this formula, one from our own calculations in space group P4/nmm."]}, "run_times": {"this_property": ["Our DFT code, r²SCAN single point with density of states (4 atoms, 864 k-points, 6,348-point k-mesh for the density of states, spin-polarised): 2.6 min on 4 vCPUs (Intel Xeon)."]}}